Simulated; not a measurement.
{"fragment": "Ru(PF3)4", "formula": "RuP4F12", "face": "RuAl(100)", "about": "Part of a network of reactions for the thermal atomic layer deposition of RuAl on itself. The slab was cut from the crystal at rev-vdW-DF2's lattice (a = 2.993 Å), and is 8.8 Å thick, with its lowest 57% of atoms held and Al outermost. In rev-vdW-DF2 it had the lowest surface energy of 8 endings of 5 low-index faces that aren't polar, each in its smallest cell, at chemical potentials midway between those of the film's equilibria with its two neighbouring solids. In rev-vdW-DF2's tests of this slab with Cl, CO and an adatom, a finer k-mesh than the energies' moved an energy of adsorption by up to 0.02 eV (0.9%), a wider cell (where the site was the same) by 0.02 eV (0.9%), and more held layers by 0.02 eV (1.2%), where the percentages are of those energies' mean size.", "method": "Plane-wave PAW DFT. rev-vdW-DF2 made the structures and vibrations, from starts that learned potentials proposed, and r²SCAN+rVV10, optB88-vdW and RPBE are single points on those structures. optB88-vdW is close kin to rev-vdW-DF2, so their agreement shows little, and RPBE has no dispersion, so it binds large fragments too weakly. A star marks what is adsorbed. Each fragment is alone in its cell on a clean face, where a film that grows is crowded and rough. Energies are electronic, with no zero-point energy unless they say so. The slab is Al72Ru54, with its lowest 72 atoms held, in a cell of 1.61 nm² by 27.5 Å, with a dipole correction. Its k-mesh is 2×2 shifted for structures and 3×3 for energies, which are extrapolated from a Gaussian smearing of 0.2 eV. Each energy had a search for lower electronic states. rev-vdW-DF2's also tested for a magnet, and the other methods have spin only where it found one. Free molecules and solids were relaxed in rev-vdW-DF2 too, in cells and meshes of their own, and each method has one cutoff for them and the slab. Atoms count as bonded within 1.22 times the sum of their covalent radii plus 0.1 Å, and hollows of different stacking aren't told apart. Wavenumbers are with the slab held still, so by the reduced mass the stretch of a bond to one of its atoms is too low, by up to about half where that atom is much the lighter.", "search": "The learned potential PET-MAD relaxed 112 starts, which were made by docking it at random sites. It then tried 96 changes to the lowest. Another learned potential relaxed 144 more starts. DFT relaxed 4 of the proposed structures.", "known_errors": ["Against 9 binding energies of H, O and small molecules on Ru, Rh and Ir, derived from measurements, the mean absolute error was 0.33 eV (29% of the mean size) in rev-vdW-DF2, 0.49 (43%) in r²SCAN+rVV10, 0.33 (29%) in optB88-vdW and 0.29 (25%) in RPBE. In rev-vdW-DF2, all of them were too strong. RPBE's error is mostly that of NH₃ and two alkanes, which it binds too weakly or not at all. In rev-vdW-DF2, 7 differences between them of over 0.2 eV (0.61 on average) were 25% off, and 100% had the right sign. So rev-vdW-DF2 missed our pass mark (0.2 eV and 25%, with differences under 50% off and 85% right in sign). Trends between faces are barely tested. No measured case had a halogen, a precursor or a large ligand, or was on Mo or a compound.", "In all 26 whole reactions that were checked against tabulated enthalpies (of metal halides, carbonyls and RuO₄), all four methods put the way from the gaseous precursor to the film too far uphill, by a mean 1.6 to 1.9 eV a molecule (47% to 57% of the mean size). Their spread doesn't show this error, and how it's shared among the steps is unknown.", "A random 75 early fragments were searched again, about three times as hard and from another seed. In rev-vdW-DF2 that found a state over 0.1 eV lower (3% of a mean formation energy) in 6 of them, by at most 0.8 eV. The larger ones among them had had about 50 to 65 starts on PET-MAD, where later ones have 112."], "first_starts_that_became_something_else_on_PET-MAD": {"Ru(PF2)(PF)(PF3)2* + 3 F*": 11, "Ru(PF2)2(PF3)2* + 2 F*": 10, "Ru(PF2)(PF)P(PF3)* + 6 F*": 9, "Ru(PF)2(PF3)2* + 4 F*": 8, "others": 56}, "formation_energy_eV": {"reaction": "Ru(solid) + 12 HF(g) + 4 PH3(g) → Ru(PF3)4* + 12 H2(g)", "rev-vdW-DF2": -9.58, "r²SCAN+rVV10": -10.35, "optB88-vdW": -10.43, "RPBE": -6.25, "range": "4.18 eV, 46% of their mean size (0.85 eV without RPBE)", "signs": "agree"}, "in_rev-vdW-DF2": {"bonded": "F to 1 Al (×4)", "bonds_to_the_slab_Å": {"F4–Al(s)": [1.92], "F5–Al(s)": [1.92], "F13–Al(s)": [1.99], "F14–Al(s)": [1.99]}, "own_bonds_Å": {"Ru1–P3": 2.13, "F2–P3": 1.59, "P3–F4": 1.87, "P3–F5": 1.87, "Ru1–P7": 2.21, "F6–P7": 1.58, "P7–F8": 1.58, "P7–F9": 1.58, "Ru1–P11": 2.18, "F10–P11": 1.59, "P11–F12": 1.6, "P11–F13": 1.77, "Ru1–P15": 2.18, "F14–P15": 1.77, "P15–F16": 1.6, "P15–F17": 1.59}, "bader_charge_e": -2.02, "bader_charges_e": {"Ru1": -0.23, "F2": -0.78, "P3": 1.58, "F4": -0.85, "F5": -0.85, "F6": -0.79, "P7": 2.39, "F8": -0.8, "F9": -0.8, "F10": -0.79, "P11": 2.02, "F12": -0.82, "F13": -0.87, "F14": -0.87, "P15": 2.02, "F16": -0.82, "F17": -0.79}, "work_function_eV": {"clean": 3.39, "with_it": 4.37}, "largest_move_of_a_slab_atom_Å": 0.1, "poses_and_their_eV_above_it_on_the_structures_mesh": [["F to 1 Al (×4)", 0.0], ["Ru to 1 Al; F to 1 Al (×4)", 0.0]], "structure_Å": "Ru1 0.00 0.00 3.36; F2 -2.29 2.29 4.01; P3 -1.48 1.47 2.93; F4 -1.29 3.08 2.00; F5 -3.09 1.29 2.00; F6 0.71 -0.71 6.48; P7 -0.19 0.19 5.55; F8 0.10 1.58 6.25; F9 -1.58 -0.10 6.25; F10 3.07 -0.36 4.39; P11 2.16 0.19 3.21; F12 3.02 1.51 2.97; F13 3.13 -0.77 2.07; F14 0.77 -3.13 2.07; P15 -0.19 -2.16 3.21; F16 -1.51 -3.02 2.97; F17 0.36 -3.07 4.39; Al(s) -1.18 3.27 0.10; Al(s) -3.28 1.17 0.10; Al(s) 3.05 -0.93 0.09; Al(s) 0.92 -3.05 0.09"}, "doubts": ["Some of these results are doubtful; see the notes after them."], "notes_on_the_results": {"doubts": ["In DFT 2 of its 4 starts didn't stay whole, and the lowest of those became Ru(PF)2F(PF3)2* + 3 F*, so this minimum may be a high and short-lived one, whose energy is no guide to how strongly the face binds it."]}, "run_times": ["a search for a fragment's poses with the learned potential PET-MAD (143 atoms): 2,268 s on 16 vCPUs (Intel Xeon).", "relaxations with a learned potential, and not DFT (143 atoms): 40 s on one shared H100.", "rev-vdW-DF2 relaxation of a slab, 5 runs (126 to 143 atoms): 84 to 1,096 s each on 16 vCPUs (AMD EPYC, Intel Xeon).", "rev-vdW-DF2 single point on a slab, with a search for lower electronic states, 4 runs (126 to 143 atoms): 52 to 442 s each on 16 vCPUs (AMD EPYC).", "r²SCAN+rVV10 single point on a slab, with a search for lower electronic states, 2 runs (126 to 143 atoms): 325 to 899 s each on 16 vCPUs (AMD EPYC, Intel Xeon).", "optB88-vdW single point on a slab, with a search for lower electronic states, 2 runs (126 to 143 atoms): 91 to 274 s each on 16 vCPUs (AMD EPYC, Intel Xeon).", "RPBE single point on a slab, with a search for lower electronic states, 2 runs (126 to 143 atoms): 63 to 98 s each on 16 vCPUs (AMD EPYC, Intel Xeon).", "rev-vdW-DF2 force constants of an adsorbate by finite differences in the DFT code, 3 runs (143 atoms): 1,109 to 2,635 s each on 16 vCPUs (AMD EPYC, Intel Xeon)."]}